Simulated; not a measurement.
{"formula": "Cs2RbSmF6", "space_group": "P2_1/c", "property": "effective masses", "method": {"name": "r²SCAN without spin–orbit coupling or phonons, as the bare bands' conductivity masses, averaged over each edge's carriers at 300 K", "program": "Our DFT code and BoltzTraP2 26.3.1"}, "notes": ["A carrier's mass is the harmonic mean over directions.", "The distance to the next band is the least at one k-point, among the states within 0.1 eV of the edge.", "Real 4f levels, which are left out, can lie within the gap, and then take the place of a band edge.", "The remaining notes are on the crystal's structure and ground state.", "Sm is calculated as trivalent, with its 4f electrons held in the core, so their moment and levels are left out. Its PAW file is pslibrary's, regenerated with an added f projector that was set by agreement with VASP.", "Sm's empty 4f level may really lie below the conduction band, and narrow the gap.", "The gap in r²SCAN is usually too narrow, unless a real 4f level lies inside it."], "caution": "Some of these results are doubtful; see the notes after them.", "values": {"electron_mass_mₑ": 0.5, "electron_masses_by_direction_mₑ": {"at 9° from the normal to the ab plane": 0.49, "along b": 0.5, "at 9° from a": 0.51}, "electron_density_of_states_mass_mₑ": 0.49, "effective_density_of_conduction_states_at_300_K_per_cm3": 8.7e+18, "conduction_bottom_at": "Γ", "distance_to_the_next_conduction_band_eV": 1.27, "hole_mass_mₑ": 15, "hole_masses_by_direction_mₑ": {"along b": 13, "along a": 14, "normal to the ab plane": 18}, "hole_density_of_states_mass_mₑ": 37, "effective_density_of_valence_states_at_300_K_per_cm3": 5.7e+21, "valence_top_at": "Γ", "distance_to_the_next_valence_band_eV": 0.0}, "structure": {"cell": {"a": 6.847, "b": 6.947, "c": 11.866, "beta": 125.23}, "sites": [["Cs", "4e", 0.2396, 0.0361, 0.7492], ["Rb", "2a", 0, 0, 0], ["Sm", "2d", 0.5, 0, 0.5], ["F", "4e", 0.2018, 0.1882, 0.4625], ["F", "4e", 0.2673, 0.7411, 0.4519], ["F", "4e", 0.3567, 0.0308, 0.2767]], "relaxed_in": "r²SCAN", "starting_structure": "a calculated one from the Alexandria database"}, "ground_state": {"method": "r²SCAN", "program": "our DFT code", "energy_above_hull_meV_per_atom": 8, "magnetic_order_without_4f_moments": "none"}, "notes_on_the_results": {"notes": ["The interpolation failed our checks on a uniform k-mesh of 120 points, so these masses are from one of 300, with any finer points near the band edges."], "on_the_method": {"known_error": "We have no test on bands as narrow as its holes', whose masses depend strongly on the functional, and whose real carriers often hop as small polarons."}}, "run_times": {"this_property": ["Our DFT code, r²SCAN single point with band energies, 11 runs (20 atoms, 24 k-points): from 10 s (bands at 18 k-points) to 57 s (bands at 320 k-points) on 16 vCPUs (Intel Xeon), summing to 6.4 min.", "BoltzTraP2, band interpolation and Boltzmann transport (20 atoms, 25 bands, 520 irreducible k-points): 7 s on 4 vCPUs (AMD EPYC).", "BoltzTraP2, band interpolation and Boltzmann transport (20 atoms, 25 bands, 1,451 irreducible k-points): 87 s on 32 vCPUs (Intel Xeon).", "Together these used 2.5 vCPU-hours."]}}